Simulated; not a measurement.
{"formula": "TlBiIn2I6", "space_group": "R3", "property": "electric field gradients and quadrupole couplings", "method": {"name": "r²SCAN+rVV10", "program": "dft", "known_error": "In our tests on 74 crystals, 83 quadrupole couplings of various elements lay typically 10% from the measured ones, and within 25% four times in five, though small ones can be far off."}, "notes": ["The gradients are for atoms at rest. Vzz is the tensor's principal value of largest size. A coupling is the size of eQVzz/h, for the isotope's tabulated quadrupole moment Q (Stone, IAEA, INDC(NDS)-0833, 2021, and for Bi arXiv:2503.19488). A site's number counts its element's sites in the structure's order. The gradients are calculated with harder PAW data than usual, which can change the gradients at elements other than Bi by about a tenth.", "Spin–orbit coupling is left out, which can move the gradients at and beside Tl, Bi, In and I. In our tests it moved some heavy elements' by next to nothing, and Bi's in Bi₂Se₃ by over half.", "The remaining notes are on the crystal's structure and ground state.", "Without spin–orbit coupling, the gap in r²SCAN+rVV10 of a compound of Pb, Bi or Po can be far wider than the real one, as it is in PbTe and Bi₂Te₃.", "With spin–orbit coupling a gap in r²SCAN+rVV10 is usually too narrow, so it needn't be nearer the real one than the gap without."], "values": {"sites": {"Tl": {"Vzz_1e21_V_per_m2": 4.64, "asymmetry": 0.0}, "Bi": {"Vzz_1e21_V_per_m2": -0.82, "asymmetry": 0.0, "Vzz_axis": "along c", "isotope": "209Bi", "quadrupole_coupling_size_MHz": 8.34, "highest_NQR_line_MHz": 1.39}, "In1": {"Vzz_1e21_V_per_m2": 0.49, "asymmetry": 0.0, "isotope": "115In", "quadrupole_coupling_size_MHz": 9.18, "highest_NQR_line_MHz": 1.53}, "In2": {"Vzz_1e21_V_per_m2": 1.16, "asymmetry": 0.0, "isotope": "115In", "quadrupole_coupling_size_MHz": 21.7, "highest_NQR_line_MHz": 3.62}, "I1": {"Vzz_1e21_V_per_m2": 35.4, "asymmetry": 0.31, "isotope": "127I", "quadrupole_coupling_size_MHz": 589, "highest_NQR_line_MHz": 173}, "I2": {"Vzz_1e21_V_per_m2": 30.4, "asymmetry": 0.42, "isotope": "127I", "quadrupole_coupling_size_MHz": 506, "highest_NQR_line_MHz": 147}}}, "structure": {"cell": {"a": 8.607, "c": 21.153}, "sites": [["Tl", "3a", 0, 0, 0], ["Bi", "3a", 0, 0, 0.4896], ["In", "3a", 0, 0, 0.2843], ["In", "3a", 0, 0, 0.8013], ["I", "9b", 0.0142, 0.3948, 0.2366], ["I", "9b", 0.0543, 0.6755, 0.0666]], "relaxed_in": "r²SCAN+rVV10", "starting_structure": "a calculated one from the Alexandria database"}, "ground_state": {"method": "r²SCAN+rVV10", "program": "dft", "energy_above_hull_meV_per_atom": 82, "magnetic_order": "none"}, "notes_on_the_results": {"notes": ["By Löwdin's projections, Bi's p orbital along the axis of Vzz holds 0.76 electrons, and the two across it 0.76 each on average. These counts move charge from anions to cations, so they compare only between sites with like neighbours, and to about 0.03 electron. In our tests an imbalance of under 0.2 electron followed the gradient poorly."]}, "run_times": {"this_property": ["r²SCAN+rVV10 single point with electric field gradients (10 atoms, 98 k-points, 800 eV cutoff): 99 s on 4 vCPUs (Intel Xeon).", "r²SCAN+rVV10 single point (10 atoms, 98 k-points): 2.6 min on 4 vCPUs (Intel Xeon).", "Together these used 17 vCPU-minutes."]}}